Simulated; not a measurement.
{"film": "amorphous In–Ga oxide (In:Ga = 1:1)", "defect": "one N in place of an O", "series": "N atoms in place of O in amorphous In–Ga oxide (In:Ga = 1:1), from site to site", "method": "Plane-wave PAW DFT in our DFT code, at the one k-point (¼, ¼, ¼) and at the film's own fixed lattice. r²SCAN found the structures, with the middle of a smooth cutoff at 330 eV in the searches and then at 540 eV. HSE06, DD-PBE0 and HISS are single points at those structures, at 510 eV. DD-PBE0 has 1/ε∞ = 0.275 of exact exchange, by the film's calculated ε∞, and HISS is a double range-separated hybrid. An even number of electrons was relaxed without spin, and then tested for a lower magnetic state in r²SCAN, but not in the hybrids. \"HSE06, relaxed\" is no single point, but has each structure converged again in HSE06. At each charge DFT relaxed starting structures about the site. Where a first round of those gave a form of the wanted sort, with an even number of electrons, a learned potential proposed more. The lowest form of that sort was taken, which needn't be the lowest in the cell. Where hops were searched, it then settled, step by step, into any lower minimum that it reaches with its charge kept, either over less than 0.2 eV or, if that minimum is no hop away, by a way no higher than its lowest hop. The film wasn't annealed about it. At −1 it's the ion N³⁻ at the chosen O's site, or within 2.5 Å of it. At 0 that N has one hole, and at +1 it's bonded to a neighbouring O, wherever the two then lie. A lone N with two holes, or one that is bonded to several O, wasn't searched. A single hole counts as trapped if two atoms have at least 0.45 of its spin in r²SCAN, by Hirshfeld's moments. r²SCAN tends to spread a hole, and to distort the film too little about it. It may find none where a hybrid would, and the hybrids' single points may bind one too weakly. That, or a missed form, would make the correlation energy U too low. A formation energy has the Fermi level at the same method's conduction edge, counts N from ½N₂ and O from ½O₂ at rest, and has Kumagai and Oba's correction for a charge's images. A level (q/q′) is the Fermi level at which those charges' lowest forms tie. Unless they say otherwise, levels are counted from the same method's conduction edge in the perfect cell, with its atoms at rest, so a positive one is in the band. The valence edge is that cell's highest filled level, and a level under it means that the holes would rather be in the band. Two charges' forms may lie at different places, and what is calculated from both then includes the energy of that move. The edges are from a 2×2×2 mesh through Γ. Electrons that spread over more than a quarter of the atoms are the band's, and give no value. Atoms' charges and spins, lengths and harmonic wavenumbers are r²SCAN's, the last with all but the defect's own atoms held. A free energy adds the ideal gases, those atoms' modes and an O₂'s spin states, less the chosen O's three modes for each O of the film that those atoms include or replace, and no other change in the film's vibrations or edges. To see whether the glass itself had relaxed, each of r²SCAN's forms was undone and relaxed, which can miss a gain. A form one hop away wasn't, and may include one. It's the end of a hop that was recorded, and others may end lower. In, Ga and Zn count as bonded to O, F or N within 2.65, 2.35 and 2.5 Å, and to Cl within 0.35 more. Two anions are bonded within 2.1 Å, or 2.3 with Cl. A metal's count of O leaves out an added O₂. Its bond to O is broken or made if it passes that length by 0.15 Å on both sides. Coordinates are in Å from the middle of the defect's anions, or from the O that has most of a lone hole, as are a form's distances to the chosen site and to other forms. The film's change leaves out any atom that is added or taken out, with its bonds.", "film's_making": "The film is modelled by 8 cubic, periodic and stoichiometric cells of 180 atoms, with no surface and no hydrogen of their own. A learned potential cooled each from a melt, at 10 K/ps from 1,900 to 700 K, at no pressure. r²SCAN relaxed the cells to zero pressure, though a cube keeps a shear stress of about 1 GPa, and aged them: it put a vacancy (neutral, and +2) or a proton at each O, or a hydride beside each metal atom, relaxed, undid that and relaxed again, and kept any form that was over 0.04 eV lower with no O–O or metal–metal bond. A wider search can still find lower ones. A sputtered or ALD film isn't made so, and its structure may differ.", "known_errors": "At 30 sites of ten such defects in three compositions, r²SCAN's search was repeated with up to twice the starts and other random shakes. Of their 55 forms, 51 kept their energy within 0.05 eV. The other four differed by 0.3 to 0.5 eV (20 to 35% of r²SCAN's mean gap), two each way, so a search can miss a lower form. In cells four times as large, relaxed again in r²SCAN at the lower cutoff and with no new search, 55 formation energies moved by 0.13 eV, and 39 levels by 0.12 (root mean squares; both about 9% of that gap). Those of charged added O, of two holes and of two trapped electrons moved by up to 0.5. At the same structures, 16 r²SCAN levels differed in VASP by 0.04 eV, and 47 formation energies by 0.08 (root mean squares; 3 and 6% of that gap). From each method's conduction edge, 27 two-electron levels of added O, and of N, F or Cl in an O's place, lay on average 0.60 eV higher in r²SCAN than in the RPA with G₀W₀'s edge, and 0.42 higher in HSE06 (20 and 14% of G₀W₀'s gap). DD-PBE0's and HISS's differed from the RPA's by 2 and 4% of it (root mean squares).", "lab_check": "No energy or level of this defect in an amorphous film was compared with a measurement, so those and their trends with composition are unchecked. In crystals, the enthalpies of making Zn₃N₂, GaN and InN from their metals' oxides and N₂, with O₂ given off, were compared with measured ones, at 298 K and with r²SCAN's harmonic modes. HSE06's were 8% too low (0.39 eV for each N; a root mean square), which misses our bar of 0.2 eV, DD-PBE0's 8%, r²SCAN's 6% and HISS's 3%. HSE06's changes between metals were off by 22% of the measured changes, within our bar of 50%. In crystalline ZnO, the (0/−1) level's depth under the conduction edge was compared with a measured optical threshold. HSE06's was 45% too shallow (0.95 eV), which misses our bar of 0.3 eV, r²SCAN's 72%, DD-PBE0's 30% and HISS's 27%, though a threshold can overstate a level's depth. There HSE06 puts most of the neutral form's hole on N, as is observed. The level's change between oxides is unchecked. HSE06's gap of amorphous InGaZnO₄ is 21% under measured ones, and DD-PBE0's and HISS's are 8 to 9% over.", "cell": {"atoms": "In36 Ga36 O108", "side_Å": 13.31, "film's_density_g/cm³": 6.02}, "site": "cell 4, site 163 (In3), an O that was chosen at random, apart from its cell's others", "that_O_in_the_perfect_film": {"its_metals_(and_how_many_O_each_has)": "In at 2.05 Å (5 O), In at 2.06 Å (5 O), In at 2.09 Å (5 O)", "Bader_charge_e": -1.26, "electron's_potential_energy_over_the_mean_at_O_eV": 0.25, "atoms_within_3.5_Å_of_it_xyz": "O 0.00 0.00 0.00; In -1.06 -1.75 0.00; In -0.34 1.48 -1.40; In -0.20 1.03 1.81; O -1.51 2.23 0.37; O 2.01 0.62 1.88; O 0.34 -2.43 -1.41; O 1.24 0.43 -2.55; O -2.87 -0.92 0.60; Ga 1.38 -1.37 -2.49; O -1.32 -0.38 2.91; O -2.35 0.98 -2.02; O -0.52 -2.92 1.60"}, "cell's_gap_eV": {"r²SCAN": 1.42, "HSE06": 2.5, "DD-PBE0": 3.45, "HISS": 3.5, "HSE06, relaxed": 2.54}, "calculated_static_permittivity_in_the_correction": 12.9, "charges": [{"charge": "+1", "starting_structures": "33", "it_is": "N bonded to an O", "bonds": ["O–N at 1.487 Å"], "its_anions": [{"atom": "O", "its_metals_(and_how_many_O_each_has)": "Ga at 1.96 Å (4 O), In at 2.14 Å (4 O)", "Bader_charge_e": -0.88}, {"atom": "N", "its_metals_(and_how_many_O_each_has)": "In at 2.16 Å (4 O), In at 2.19 Å (4 O), In at 2.22 Å (4 O)", "Bader_charge_e": -0.84}], "from_the_chosen_site_Å": 1.54, "film's_change": {"furthest_move": "In by 0.85 Å", "move_over_0.5_Å": "2 In and 3 O", "bonds_broken": "3 In–O", "bonds_made": "2 In–O"}, "atoms_within_3.5_Å_xyz": "O 0.70 0.06 0.23; N -0.70 -0.06 -0.23; Ga 1.09 1.94 0.62; In -1.99 0.84 1.29; In -1.58 -2.03 -0.37; In 1.94 -1.66 0.55; In -1.31 1.11 -2.03; O -0.36 2.05 1.77; O 0.90 2.46 -1.13; O 0.59 -3.01 0.04; O 0.06 -0.06 -3.34; O -2.75 1.84 -0.45", "its_own_atoms'_wavenumbers_cm⁻¹": [826, 622, 519, 493, 352, 221], "highest_filled_Kohn–Sham_level,_where_it's_over_the_valence_edge_and_lies_at_the_defect,_from_the_conduction_edge_eV": {"HISS": -3.34}, "formation_energy_eV": {"r²SCAN": 4.76, "HSE06": 4.97, "DD-PBE0": 5.42, "HISS": 5.71, "HSE06, relaxed": 4.97}, "of_which_the_images'_correction_in_r²SCAN_eV": 0.11, "to_add_for_a_free_energy_eV": {"against": "1 bar of N₂ and 0.2 bar of O₂", "100 °C": -0.07}}, {"charge": "0", "starting_structures": "6, of which 1 shared their charge with a band, or had no bond to hold it", "its_anions": [{"atom": "N", "its_metals_(and_how_many_O_each_has)": "In at 2.08 Å (4 O), In at 2.08 Å (4 O), In at 2.11 Å (4 O)", "Bader_charge_e": -1.1, "spin": 0.79}], "atoms_with_at_least_0.1_of_the_hole's_spin": [{"atom": "N", "its_metals_(and_how_many_O_each_has)": "In at 2.08 Å (4 O), In at 2.08 Å (4 O), In at 2.11 Å (4 O)", "Bader_charge_e": -1.1, "spin": 0.79, "is_the_defect's_own_atom": true}], "from_the_chosen_site_Å": 0.15, "film's_change": {"furthest_move": "In by 0.13 Å"}, "atoms_within_3.5_Å_xyz": "N 0.00 0.00 0.00; In -0.21 1.46 -1.47; In -0.95 -1.85 -0.04; In -0.16 1.00 1.85; O -1.45 2.19 0.33; O 2.12 0.52 1.76; O 0.46 -2.51 -1.47; O 1.37 0.35 -2.62; O -2.77 -0.99 0.55; O -2.23 0.93 -2.09; O -1.25 -0.46 2.91; Ga 1.49 -1.45 -2.57; O -0.43 -3.01 1.56; In -3.31 0.90 -0.08", "formation_energy_eV": {"r²SCAN": 4.62, "HSE06": 4.65, "DD-PBE0": 4.65, "HISS": 4.73, "HSE06, relaxed": 4.64}}, {"charge": "−1", "starting_structures": "24", "it_is": "a nitride ion", "its_anions": [{"atom": "N", "its_metals_(and_how_many_O_each_has)": "In at 2.06 Å (4 O), In at 2.07 Å (4 O), In at 2.09 Å (4 O)", "Bader_charge_e": -1.45}], "from_the_chosen_site_Å": 0.28, "film's_change": {"furthest_move": "O by 0.25 Å"}, "atoms_within_3.5_Å_xyz": "N 0.00 0.00 0.00; In -1.26 -1.64 0.04; In -0.57 1.46 -1.36; In -0.39 1.01 1.79; O 0.04 -2.46 -1.45; O 0.99 0.45 -2.66; O 1.89 0.71 2.10; O -1.83 2.28 0.40; Ga 1.10 -1.33 -2.44; In 2.74 -0.91 1.27; O -3.15 -0.87 0.66; O -0.79 -2.87 1.62; O -1.60 -0.31 2.97; O -2.63 1.02 -2.01", "its_own_atoms'_wavenumbers_cm⁻¹": [649, 575, 386], "highest_filled_Kohn–Sham_level,_where_it's_over_the_valence_edge_and_lies_at_the_defect,_from_the_conduction_edge_eV": {"r²SCAN": -0.62, "HSE06": -1.43, "DD-PBE0": -2.32, "HISS": -2.14, "HSE06, relaxed": -1.42}, "formation_energy_eV": {"r²SCAN": 4.44, "HSE06": 4.22, "DD-PBE0": 3.86, "HISS": 4.11, "HSE06, relaxed": 4.18}, "of_which_the_images'_correction_in_r²SCAN_eV": 0.12, "to_add_for_a_free_energy_eV": {"against": "1 bar of N₂ and 0.2 bar of O₂", "100 °C": -0.06}}], "between_the_charges'_forms_in_r²SCAN_Å": {"+1 and 0": 1.6, "+1 and −1": 1.4, "0 and −1": 0.4}, "levels_from_the_conduction_edge_eV": {"(+1/−1)": {"r²SCAN": -0.16, "HSE06": -0.37, "DD-PBE0": -0.78, "HISS": -0.8, "HSE06, relaxed": -0.4}, "(+1/0)": {"r²SCAN": -0.14, "HSE06": -0.32, "DD-PBE0": -0.77, "HISS": -0.98, "HSE06, relaxed": -0.33}, "(0/−1)": {"r²SCAN": -0.18, "HSE06": -0.43, "DD-PBE0": -0.79, "HISS": -0.62, "HSE06, relaxed": -0.46}}, "those_levels_over_the_valence_edge_eV": {"(+1/−1)": {"r²SCAN": 1.26, "HSE06": 2.13, "DD-PBE0": 2.67, "HISS": 2.7, "HSE06, relaxed": 2.15}, "(+1/0)": {"r²SCAN": 1.28, "HSE06": 2.18, "DD-PBE0": 2.68, "HISS": 2.52, "HSE06, relaxed": 2.21}, "(0/−1)": {"r²SCAN": 1.24, "HSE06": 2.07, "DD-PBE0": 2.66, "HISS": 2.88, "HSE06, relaxed": 2.08}}, "correlation_energy_U,_the_second_electron's_level_less_the_first's_eV": {"r²SCAN": -0.03, "HSE06": -0.11, "DD-PBE0": -0.03, "HISS": 0.36, "HSE06, relaxed": -0.13}, "stablest_of_these_charges_at_the_conduction_edge,_before_any_hop": {"r²SCAN": "−1", "HSE06": "−1", "DD-PBE0": "−1", "HISS": "−1", "HSE06, relaxed": "−1"}, "those_methods_agree_on_it": true, "formation_energy_of_this_site's_bare_vacancy,_before_any_settling_elsewhere,_by_charge_eV": {"+2": {"r²SCAN": 3.87, "HSE06": 4.25, "DD-PBE0": 5.15, "HISS": 5.63, "HSE06, relaxed": 4.3}, "0": {"r²SCAN": 3.22, "HSE06": 3.03, "DD-PBE0": 3.09, "HISS": 3.51, "HSE06, relaxed": 3.02}}, "energy_of_filling_it_from_½N₂,_with_electrons_at_the_conduction_edge_eV": {"from charge 0 to −1": {"r²SCAN": 1.22, "HSE06": 1.19, "DD-PBE0": 0.77, "HISS": 0.6, "HSE06, relaxed": 1.15}, "from charge +2 to −1": {"r²SCAN": 0.57, "HSE06": -0.03, "DD-PBE0": -1.29, "HISS": -1.52, "HSE06, relaxed": -0.12}}, "note_on_the_runs": "A run of rough relaxations has up to four, with the time of all and the steps of the longest.", "run_times": ["rough r²SCAN relaxations of a search, in our DFT code, 31 runs (180 atoms): 68 to 2,378 s each on 4 vCPUs (AMD EPYC, Intel Xeon).", "relaxations with a learned potential, and not DFT, 2 runs (180 atoms): 8 to 9 s each on one shared H100.", "r²SCAN relaxation and single point, in our DFT code, 3 runs (180 atoms): 245 to 683 s each on 8 vCPUs (AMD EPYC, AMD EPYC 9755).", "single points in HSE06, DD-PBE0, HISS, with the search for lower states, in our DFT code, 3 runs (180 atoms): 41 to 147 s each on one H100.", "HSE06 relaxation and single point, in our DFT code, 3 runs (180 atoms): 23 to 61 s each on one H100.", "r²SCAN force constants by finite differences, in our DFT code, 3 runs (180 atoms): 368 to 810 s each on 8 vCPUs (AMD EPYC, AMD EPYC 9755).", "the molecule N₂ in each method, with its modes, in our DFT code (2 atoms): 189 s on 8 vCPUs (AMD EPYC).", "the molecule O₂ in each method, in our DFT code (2 atoms): 256 s on 8 vCPUs (AMD EPYC).", "rough r²SCAN relaxations of a search, in our DFT code (180 atoms): 12 s on one H200.", "r²SCAN relaxation and single point, in our DFT code (180 atoms): 20 s on one H200.", "single points in HSE06, DD-PBE0, HISS, with the search for lower states, in our DFT code (180 atoms): 39 s on one H200.", "HSE06 relaxation and single point, in our DFT code (180 atoms): 21 s on one H200.", "single points in r²SCAN, HSE06, DD-PBE0, HISS, with the search for lower states, in our DFT code (180 atoms): 140 s on one H200.", "single points in HSE06, with the search for lower states, in our DFT code (180 atoms): 45 s on one H200."]}